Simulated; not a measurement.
{"formula": "BiZn2IrO8", "space_group": "Cmmm", "property": "electronic permittivity and Born charges", "method": {"name": "HSE06 perturbation theory, with the ions held, on the structure from r²SCAN", "program": "dft", "known_error": "In our tests of HSE06 on 19 crystals without moments, the electronic permittivity was typically 2% from the measured one, and at worst 35% too low."}, "notes": ["HSE06, or a U, can also open a gap in a crystal that is really a metal, and an insulator's response then doesn't apply to it.", "The indices and the reflectance, at normal incidence, hold well below the gap and above the vibrations, and the polarisability is by Clausius and Mossotti's relation. A single permittivity is a mean over directions, and the single index and the reflectance follow from the mean electronic permittivity. The principal indices are listed lowest first, and the birefringence is their spread.", "Tensors have x along a and y in the plane of a and b, and a Born tensor is that of the atom at its site's listed position, with a row for each direction of the field. An element's sites are numbered in the structure's order.", "The structure's stability wasn't tested in HSE06.", "The remaining notes are on the crystal's structure and ground state.", "The ground state's two gaps alone don't show whether spin–orbit coupling has inverted the bands."], "caution": "Some of these results are doubtful; see the notes after them.", "values": {"electronic_permittivity": 8.7, "refractive_index": 2.95, "principal_refractive_indices": [2.425, 3.129, 3.231], "birefringence": 0.806, "reflectance_below_the_gap": 0.244, "electronic_polarisability_Å3_per_formula_unit": 23.8, "electronic_permittivity_tensor": [[9.79, 0, 0], [0, 5.88, 0], [0, 0, 10.4]], "born_charges_e": [{"site": "Bi", "mean": 5.07, "tensor": [[3.94, 0, 0], [0, 2.53, 0], [0, 0, 8.73]]}, {"site": "Zn", "mean": 3.06, "tensor": [[3.55, 0, 0], [0, 3.11, 0], [0, 0, 2.52]]}, {"site": "Ir", "mean": 7.16, "tensor": [[7.88, 0, 0], [0, 5.8, 0], [0, 0, 7.8]]}, {"site": "O1", "mean": -2.36, "tensor": [[-2.68, 0, 0], [0, -1.3, 0], [0, 0, -3.1]]}, {"site": "O2", "mean": -2.49, "tensor": [[-4.06, 0, 0], [0, -1.41, 0], [0, 0, -1.99]]}, {"site": "O3", "mean": -2.16, "tensor": [[-1.36, 0, 0], [0, -2.28, 0.86], [0, 1.14, -2.85]]}]}, "structure": {"cell": {"a": 6.494, "b": 6.622, "c": 6.436}, "sites": [["Bi", "2a", 0, 0, 0], ["Zn", "4l", 0, 0.5, 0.249], ["Ir", "2d", 0, 0, 0.5], ["O", "4g", 0.3123, 0, 0], ["O", "4h", 0.2794, 0, 0.5], ["O", "8n", 0, 0.1942, 0.2752]], "relaxed_in": "r²SCAN", "starting_structure": "a calculated one from the Alexandria database"}, "ground_state": {"method": "r²SCAN", "program": "dft", "energy_above_hull_meV_per_atom": 81, "magnetic_order": "none"}, "notes_on_the_results": {"notes": ["The crystal has no gap in r²SCAN, and a separate run found one of 0.32 eV in HSE06. In our tests on eight semiconductors of Ru or Ir, HSE06's gaps were 0.3 eV wider than measured on average, and r²SCAN's were the nearer in six. Band gap in HSE06, with spin–orbit coupling: 0.42 eV, against 0.32 eV without it. With it the least direct gap is 0.88 eV.", "Where the gap without exact exchange is narrow or closed, as it is here, HSE06's electronic permittivity can be far off. In our test on PbS, as HSE06 relaxed it, it was 24% too low.", "The remaining notes are on the crystal's structure and ground state.", "The ground state's bands, in r²SCAN, touch or overlap only slightly, and that functional can close a real gap."]}, "run_times": {"this_property": ["HSE06 single point (12 atoms, 72 k-points): 17 s on 16 vCPUs (Intel Xeon).", "HSE06 DFPT permittivity and Born charges with their ground state (12 atoms, 72 k-points, further k-points of its own for the field's response): 5.1 min on 16 vCPUs (Intel Xeon).", "Together these used 86 vCPU-minutes."]}}